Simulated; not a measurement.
{"formula": "FrScF4", "space_group": "Cmcm", "property": "refractive index and optical absorption", "method": {"name": "r²SCAN by independent particles, moved to HSE06's gap, without excitons, local fields, phonons or spin–orbit coupling", "program": "dft", "known_error": "In our tests on 54 crystals with direct gaps over 1.2 eV, it missed the refractive index measured below the gap by 3% on average, while Abbe numbers were about a quarter too high, and absorption near the edge was often only half the measured."}, "notes": ["The onsets rest on HSE06's gap, which is too narrow in such halides, and leave out excitons, which lower a real edge and so take back part of that error. In our tests on five, that gap lay from 1.5 eV under the measured edge of absorption to 0.3 above it.", "The remaining notes are on the crystal's structure and ground state.", "Nearly all the compounds of Fr from which the hull is built are copies of like elements' compounds, so a missing competing phase is likelier than usual.", "The gap of a halide in r²SCAN is typically 25 to 35% too narrow, by our tests.", "With spin–orbit coupling a gap in r²SCAN is usually too narrow, so it needn't be nearer the real one than the gap without."], "caution": "Some of these results are doubtful; see the notes after them.", "values": {"refractive_index_at_long_wavelengths": 1.49, "electronic_permittivity": 2.21, "refractive_index_at_589_nm": 1.5, "refractive_index_at_589_nm_by_polarisation": {"along a": 1.49, "along b": 1.52, "along c": 1.48}, "birefringence_at_long_wavelengths": 0.031, "birefringence_at_589_nm": 0.033, "abbe_number": 81, "onset_of_direct_absorption_at_1_per_μm_eV": 8.91, "onset_above_band_gap_eV": 0.67, "onset_of_direct_absorption_at_10_per_μm_eV": 9.04, "direct_absorption_at_589_nm_per_μm": 0, "efficiency_of_an_ideal_solar_cell_0.5_μm_thick_by_direct_absorption_percent": 0.0}, "structure": {"cell": {"a": 4.124, "b": 14.364, "c": 8.201}, "sites": [["Fr", "4c", 0, 0.2912, 0.25], ["Sc", "4a", 0, 0, 0], ["F", "4b", 0, 0.5, 0], ["F", "4c", 0, -0.0042, 0.25], ["F", "8f", 0, 0.1373, 0.5019]], "relaxed_in": "r²SCAN", "starting_structure": "a guess, made by putting other elements into another crystal's structure, with its cell estimated from like compounds, by learned potentials and a fit to DFT's volumes"}, "ground_state": {"method": "r²SCAN", "program": "dft", "energy_above_hull_meV_per_atom": 4, "magnetic_order": "none"}, "notes_on_the_results": {"notes": ["Every transition is moved up by 1.68 eV, which makes the least direct gap 8.36 eV, as in HSE06. The band gap in HSE06 is 8.24 eV, and without phonons nothing is absorbed between the two.", "The transition across r²SCAN's least direct gap, at Γ, is weak: its Kane energy 2|p|²/m is 0.01 eV, as a mean over polarisations (0.04 along a, 0.00 along b and 0.00 along c). That is summed over the 2 transitions within about 0.03 eV of the lowest. The first transition at that point whose mean Kane energy is 1 eV or more lies 0.66 eV higher.", "Direct absorption that is under 1 per μm, but can still matter in a thick piece, begins at the least direct gap of 8.36 eV.", "Some polarisation reaches 1 per μm at 8.89 eV, and at 8.99 eV all of them do, a spread of 0.10 eV. By axis, it is first reached at 8.98 eV along a, 8.89 eV along b and 8.99 eV along c.", "Up to 15 eV, the mean ε₂, smoothed by 0.1 eV, has peaks of 2.4 at 9.6 eV, 3.8 at 12.2 eV and 2.6 at 14.3 eV.", "Spin–orbit coupling, which is left out, narrows the least direct gap by 0.39 eV, and may move the onsets by as much."]}, "run_times": {"this_property": ["HSE06 single point with band energies (12 atoms, 36 k-points, bands at 5 k-points): 29 s on 16 vCPUs (Intel Xeon).", "r²SCAN single point with independent-particle optics, 2 runs (12 atoms, 80 k-points): 17 s (1 k-point for the optics, 44 empty bands) and 4.4 min (65 empty bands, k·p interpolation between the k-points) on 4 vCPUs.", "Together these used 27 vCPU-minutes."]}}